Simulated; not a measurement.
{"formula": "Au4SnSb", "space_group": "F-43m", "property": "optical response and colour of a metal", "method": {"name": "r²SCAN", "program": "dft", "known_error": "In our tests on 21 metals, its reflectance near 633 nm missed the measured one by 4 percentage points in the median, but by 19 to 28 in copper, TiN and AuAl₂, and in an earlier test by 38 in VN."}, "notes": ["The spectrum is that of independent particles, without local fields or spin–orbit coupling. The free electrons' damping isn't calculated, but taken as 0.1 eV. The transitions between bands are smeared by 0.1 eV, and their lifetimes, which would smooth peaks and dips, are left out.", "A reflectance is a flat surface's at normal incidence, and the colour is that of its mirror reflection in daylight. They and ε are means over polarisations. The film is free-standing and has that mean ε, and the sunlight is AM1.5G. The sphere is far smaller than the wavelength, and a value for a range is a mean over photon energy. The dip is the lowest clear local minimum from 390 to 750 nm, and its place is only rough.", "r²SCAN puts the filled d bands of Au too high, so any transitions from them begin too low, in a true metal by some tenths of an eV.", "The lowest plasmon is taken as the first energy at which ε₁ rises through zero with an ε₂ under 2, or under 5 if that zero is sharp. The strongest peak of energy loss can lie far higher. Over 8 eV ε₁ often grazes zero, so the plasmon can be many eV wide, and another zero could have counted. Its energy hasn't been tested against measurement.", "The remaining notes are on the crystal's structure and ground state.", "Another structure of this formula, one from Alexandria in space group P1, lies 99 meV per atom below the crystal."], "values": {"unscreened_plasma_energy_of_free_electrons_eV": 5.04, "lowest_plasmon_eV": 11.91, "interband_onset_eV": null, "reflectance_percent": {"450 nm": 67, "550 nm": 52, "633 nm": 49, "650 nm": 50}, "permittivity_at_633_nm": {"ε1": 3.9, "ε2": 18}, "dip_in_reflectance": {"wavelength_nm": 620, "reflectance_percent": 49}, "interband_ε2": {"0.5 eV": 92, "0.75 eV": 52, "1 eV": 34, "1.25 eV": 25, "1.5 eV": 23, "2 eV": 18, "3 eV": 19, "5 eV": 6.6}, "colour_CIELAB": {"L*": 78, "a*": 1, "b*": -11, "C*": 11}, "sunlight_absorbed_by_an_opaque_piece_percent": 38, "daylight_through_a_10_nm_film_percent": 19, "absorption_of_a_small_sphere_in_water_um2_per_um3": {"400 to 700 nm": 10, "700 to 1350 nm": 5.5}, "mean_interband_ε2_from_800_to_2500_nm": 42}, "structure": {"cell": {"a": 7.94}, "sites": [["Au", "16e", 0.625, 0.625, 0.625], ["Sn", "4a", 0, 0, 0], ["Sb", "4c", 0.25, 0.25, 0.25]], "relaxed_in": "r²SCAN", "starting_structure": "a calculated one from the Alexandria database"}, "ground_state": {"method": "r²SCAN", "program": "dft", "energy_above_hull_meV_per_atom": 148, "magnetic_order": "none"}, "notes_on_the_results": {"notes": ["The mean ε₁ first rises through zero at 1.79 eV, but with an ε₂ of 19 that is too damped to count as a plasmon. The lowest zero that is sharp, or has little loss, is the plasmon at 11.91 eV.", "Up to 8 eV, the mean ε₂ of the transitions between bands has local peaks of 93 at 0.5 eV and 35 at 2.6 eV. It is already over 1 at 0.3 eV, the lowest energy that is looked at, so no onset is given. A clear window, in which it stays under 1 just above the plasmon, is looked for only where the plasmon lies under 5 eV.", "Between 0.5 and 5 eV, a small sphere of it in water absorbs with its most prominent peak at 1.88 eV, where its cross-section for each volume is 10 μm² per μm³ and ε is 2.1 + 18i. By 5 eV that cross-section has risen further, to 79. The sphere's plasmon needs ε₁ near −3.5 and a small ε₂."]}, "run_times": {"this_property": ["r²SCAN single point with independent-particle optics (6 atoms, 8×8×8 k-mesh, 91 bands, k·p interpolation between the k-points): 52 s on 4 vCPUs (Intel Xeon)."]}}